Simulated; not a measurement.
{"formula": "Sr2MgH6", "space_group": "P-3m1", "property": "relaxed structure and formation energy", "method": {"name": "r²SCAN", "program": "dft", "known_error": "On compounds other than oxides and halides in our tests, it missed measured formation enthalpies by 0.06 eV per atom and volumes by 1.6% on average. Its competing phases and elements may have used any of our builds. Put on one zero, their energies agreed within 0.13 meV per atom in nine of ten, but about one magnetic run in fifty ended in another state."}, "notes": ["The hull is built from a list of measured and predicted phases of these elements, in the same method. Most of those were relaxed by a learned potential and then loosely by DFT, which in a few left the potential's cell as it was.", "The formation energy leaves out zero-point energy, which matters with so much hydrogen.", "The formation energy is relative to fcc Sr (ferromagnetic in r²SCAN, unlike the real metal; the moments lower that metal by about 8 meV per Sr atom), hcp Mg and H₂ molecules.", "Our list of phases has no other structure of this formula, so none was compared.", "The gap in r²SCAN is typically 20 to 30% too narrow, by our tests."], "caution": "Some of these results are doubtful; see the notes after them.", "values": {"formation_energy_eV_per_atom": -0.54, "energy_above_hull_meV_per_atom": 5, "cohesive_energy_eV_per_atom": 2.69, "band_gap_eV": 3.31, "gap_is_direct": false, "least_direct_gap_eV": 3.73, "density_g_per_cm3": 3.15, "volume_Å3_per_atom": 12.06, "magnetic_order": "none", "dimensions_of_bonding": 3, "is_polar": false, "nearest_neighbours_Å": {"Mg–H": 1.94, "Sr–H": 2.56}, "neighbours": {"Sr": "12 H (3 at 2.56, 3 at 2.57 and 6 at 2.74 Å) [SrH₁₂ anticuboctahedron]", "Mg": "6 H at 1.94 Å [MgH₆ octahedron, angles 83 to 97°]", "H": "1 Mg at 1.94 Å and 4 Sr (1 at 2.56, 1 at 2.57 and 2 at 2.74 Å)"}, "shortest_distances_of_other_pairs_Å": {"Sr–Mg": 3.35, "Sr–Sr": 3.73}, "lowest_mixture_of_other_formulas": [{"formula": "SrMgH4", "space_group": "Cmc2_1", "share_of_atoms": 0.667, "formation_energy_eV_per_atom": -0.487, "structure_is_from": "the Materials Project"}, {"formula": "SrH2", "space_group": "Pnma", "share_of_atoms": 0.333, "formation_energy_eV_per_atom": -0.661, "structure_is_from": "the Materials Project"}], "energy_above_that_mixture_meV_per_atom": 5}, "structure": {"cell": {"a": 5.471, "c": 4.187}, "sites": [["Sr", "2d", "1/3", "2/3", 0.2636], ["Mg", "1a", 0, 0, 0], ["H", "6i", 0.1767, 0.8233, 0.7652]], "relaxed_in": "r²SCAN", "before_relaxation": {"source": "a calculated one from the Materials Project", "space_group": "P-3m1", "cell": {"a": 5.475, "c": 4.188}, "sites": [["Sr", "2d", "1/3", "2/3", 0.2635], ["Mg", "1a", 0, 0, 0], ["H", "6i", 0.1765, 0.8235, 0.7652]]}}, "notes_on_the_results": {"notes": ["A learned potential took the relaxation's first steps, and DFT finished it. Its relaxation looked for no distortion of lower symmetry, except any that an order of spins or orbitals brings. A separate calculation of its harmonic phonons, in the same method, gave an imaginary mode. That may mean that the crystal would distort at 0 K. These values are for the structure as given.", "Through its 12 H, Sr shares faces with 8 Sr and 3 Mg, and corners with 6 Sr and 3 Mg. Through its 6 H, Mg shares faces with 6 Sr, and corners with 6 Sr.", "The relaxed crystal is itself among the listed phases, one from the Materials Project, and the Materials Project or the COD lists a sample in its space group.", "No moments survive from a start with parallel spins.", "The band gap is indirect, from K to a point near k = (0, 0.48, 0.34). The least direct gap lies at Γ. Here k is in the reciprocal axes of the conventional cell."]}, "run_times": {"relaxation_and_ground_state": ["r²SCAN single point, 2 runs (9 atoms): 7 s (432 k-points) and 8 s (96 k-points, spin-polarised) on 4 vCPUs (AMD EPYC).", "r²SCAN relaxation (9 atoms, 96 k-points, 6 steps): 6 s on 4 vCPUs (AMD EPYC).", "r²SCAN single point with band energies, 3 runs (9 atoms, 150 k-points): from 5 s (bands at 71 k-points) to 5 s (bands at 19 k-points) on 4 vCPUs (AMD EPYC), summing to 15 s.", "Together these used 2.4 vCPU-minutes."]}}